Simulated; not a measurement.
{"formula": "CaV2O6", "space_group": "C2/m", "property": "point defect", "of": {"defect": "Li on Ca's site"}, "method": {"name": "r²SCAN supercell at one k-point, searched from several starting structures in PBEsol, corrected for its size, and set against HSE06's band edges", "program": "VASP 6.6.1, with our DFT code for the band edges and the permittivity, and pydefect 0.10.1 for the correction", "known_error": "Twenty-four acceptors' levels were 0.26 eV from measured ones on average, and mostly too deep, and localised holes were up to 0.8 eV too deep; formation energies were 0.5 eV off for Schottky and Frenkel pairs, nearly all in halides, and a like calculation of neutral oxygen vacancies was 0.8 eV off."}, "notes": ["Charges from +1 to −1 were calculated, in a supercell of 54 atoms whose images lie 9.5 Å apart. There, at one mean-value k-point, away from Γ, VASP relaxed eleven defect structures with PBEsol, and then, with r²SCAN, the best at each charge that the defect held. A relaxation stops, often at its first step in the second functional, once it is predicted to gain under 4 meV more in the first or 8 meV in the second, and that gain is counted. One that runs out of steps may have up to 50 meV left. The size correction (after Kumagai and Oba) uses a static permittivity of 7.4 to 17.5 by axis.", "Only the nearest neighbours are listed, so longer bonds may be left out. In such a compound of V, HSE06's gap may be too wide as well as too narrow, and the levels' depths err with it. The edges' error also passes into the formation energies of charged states, and of those with a shallow or localised carrier.", "The remaining notes are on the crystal's structure and ground state.", "A crystal with this formula and space group has been made, but this one began from another, predicted structure, and needn't have the same arrangement of atoms.", "In our tests on thirteen oxides of pentavalent V, the gap in r²SCAN was from 13% narrower than the measured one to 30% wider, and more often wider."], "caution": "Some of these results are doubtful; see the notes after them.", "values": {"host_band_gap_eV": 4.51, "stable_charges": [0, -1], "further_charges_may_be_stable": true, "transition_levels": [{"charges": "0/-1", "above_valence_band_eV": 1.06, "below_conduction_band_eV": 3.45, "kind": "hole localised at the defect"}], "formation_energy_with_fermi_level_at_valence_band_top_eV": {"0": 2.31, "-1": 3.36}, "formation_energy_with_fermi_level_in_mid_gap_eV": 1.11, "growth_for_these_energies": {"favours_the_defect": "most", "chemical_potentials_from_elements_at_0_K_eV": {"Li": -3.41, "Ca": -6.86}, "in_equilibrium_with": ["O₂ gas at 1000 K and 1 bar", "solid LiVO₃ from the Materials Project", "solid Li₅V₁₂O₃₂ from the Materials Project"]}, "unpaired_electrons": {"0": 1, "-1": 0}, "capture_of_a_carrier": {"charge_before": 0, "captures": "electron", "zero_phonon_line_eV": 3.45, "relaxation_energy_eV": 0.92, "mean_phonon_energy_meV": 71, "huang_rhys_factor": 12.9, "classical_barrier_to_nonradiative_capture_eV": 1.72, "emission_peak_if_radiative_eV": 2.52, "emission_width_at_300_K_eV": 0.64}}, "structure": {"cell": {"a": 10.111, "b": 3.636, "c": 7.131, "beta": 103.51}, "sites": [["Ca", "2a", 0, 0, 0], ["V", "4i", 0.2362, 0, 0.6712], ["O", "4i", 0.0901, 0, 0.7282], ["O", "4i", 0.246, 0, 0.3964], ["O", "4i", 0.36, 0, 0.874]], "relaxed_in": "r²SCAN", "starting_structure": "a calculated one from the Alexandria database"}, "ground_state": {"method": "r²SCAN", "program": "our DFT code", "energy_above_hull_meV_per_atom": 0, "magnetic_order": "none"}, "notes_on_the_results": {"notes": ["Aligned by the mean electrostatic potential, HSE06's valence-band top lies 0.72 eV below r²SCAN's, and its conduction-band bottom 0.63 eV above r²SCAN's, whose gap is 3.16 eV with the supercell's settings. Unless it is said below, a deep level stays put while those edges move, so its depth changes by that edge's shift.", "At the level (0/−1) the hole is localised on a pair of O that were 2.70 Å apart. Its energy is taken from the orbital that it empties, in the distorted cell with that orbital filled, since r²SCAN would spread it out, and moves with the valence-band top from r²SCAN to HSE06. It isn't known whether the defect can turn positive, since no starting structure put a second hole into the first one's distortion.", "At a charge of −1, it has 6 O at 2.19 to 2.35 Å, where Ca had 6 O at 2.34 Å. At a charge of 0 the defect has the localised hole. It is shared by two O, which close from 2.70 to 2.53 Å and hold 56% and 33% of its orbital.", "At a charge of 0 the defect can capture an electron from the conduction-band bottom, which frees 3.45 eV. The atoms then move, by 2.1 amu^½ Å in mass-weighted distance, and give 0.92 eV to phonons, so the emission peaks at 2.52 eV. Of that relaxation, 0.35 eV is the correction for the cell's size, mostly for the ions' polarisation beyond it. The motion and its forces are only those within the cell. By the forces that set off that motion, the phonons' mean energy is 71 meV, and so the Huang–Rhys factor is 13. That makes the band 0.61 eV wide at half its height in the cold, and 0.64 eV at 300 K. The two states' parabolas cross 1.7 eV up, which is the classical barrier to capture without light. Any error in HSE06's gap passes into these energies. Stiff modes rule the phonons' mean energy, so the Huang–Rhys factor is a lower bound. The electron is taken from its band's edge, though by this method it first traps itself in this crystal, by 0.58 eV, which would lower the zero-phonon line by as much. In our tests in GaN, this method's emission peaks were 0.15 to 0.9 eV too low.", "These further numbers aren't settled. A state at a charge of +1 isn't counted, since this method can't put a further, loosely held hole on the same footing as the trapped first one. If it is counted, then by r²SCAN's own states, at +1, 0 and −1, without the trapped one, (+1/−1) lies 0.35 eV above the valence-band top.", "By this method a hole also traps itself in the perfect crystal, by 0.50 eV, so no more than the rest of its depth binds it to the defect.", "O₂ is taken as no richer than at 1000 K and 1 bar, and all else is at 0 K. With the Fermi level less than 1.14 eV below the conduction-band bottom its energy is below zero, so it would form until it had pushed the Fermi level back."]}, "run_times": {"this_property": ["Our DFT code, r²SCAN single point (9 atoms, 100 k-points): 7 s on 4 vCPUs (AMD EPYC).", "Our DFT code, HSE06 single point with band energies (9 atoms, 50 k-points, bands at 4 k-points): 43 s on 16 vCPUs (AMD EPYC).", "Our DFT code, r²SCAN single point with band energies (9 atoms, 162 k-points, bands at 4 k-points): 7 s on 4 vCPUs (AMD EPYC).", "Our DFT code, r²SCAN DFPT Γ-point phonons, permittivity and Born charges with their ground state (9 atoms, 100 k-points, further k-points of its own for the field's response): 17 s on 16 vCPUs (AMD EPYC).", "pydefect, finite-size charge corrections, 17 runs: 2 to 3 s each on 4 vCPUs, summing to 35 s.", "Its runs, timed or not, include those on the perfect crystal, and any on an element, but not those behind its hull of competing phases."]}}